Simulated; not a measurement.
{"formula": "Ba4O3", "space_group": "P-43m", "property": "point defect", "of": {"defect": "Ba vacancy"}, "method": {"name": "HSE06 supercell at one k-point, with the atoms held where r²SCAN+rVV10 left them after a search in PBEsol, and corrected for its size", "program": "VASP 6.6.1, with our DFT code for the band gap and the permittivities, and pydefect 0.10.1 for the correction"}, "notes": ["Charges from +2 to −2 were calculated, in a supercell of 56 atoms whose images lie 12.1 Å apart. There, at one mean-value k-point, away from Γ, VASP relaxed 13 defect structures with PBEsol, and then, with r²SCAN+rVV10, the best at each charge that the defect held. A relaxation stops, often at its first step in the second functional, once it is predicted to gain under 4 meV more in the first or 8 meV in the second, and that gain is counted. One that runs out of steps may have up to 50 meV left. The size correction (after Kumagai and Oba) uses a static permittivity of 18.0, from our DFT code's perturbation theory with r²SCAN. That functional gives this crystal a direct gap of only 0.55 eV, so the permittivity is a rough one, from a coarse k-mesh that avoids the points of high symmetry."], "caution": "Some of these results are doubtful; see the notes after them.", "structure": {"cell": {"a": 6.029}, "sites": [["Ba", "4e", 0.2673, 0.2673, 0.2673], ["O", "3c", 0, 0.5, 0.5]], "relaxed_in": "r²SCAN+rVV10", "starting_structure": "a calculated one from the Alexandria database"}, "values": {}, "ground_state": {"method": "r²SCAN+rVV10", "program": "our DFT code", "energy_above_hull_meV_per_atom": 123, "magnetic_order": "none"}, "notes_on_the_results": {"notes": ["VASP then ran HSE06 on three of the defect's structures and on the perfect cell, with the atoms held. Those are the states that were stable in r²SCAN or might become so, and the hybrid hasn't tested any other charge. The valence-band top is the perfect cell's highest level, moved by r²SCAN's step from its k-point to the true top, and the gap of 0.5 eV is HSE06's by our DFT code.", "Its levels in HSE06 aren't settled, since not every run finished soundly.", "Counting from the valence-band top, the study from r²SCAN+rVV10's energies, in the same gap, has (0/−1) not settled; (−1/−2) at 0.36 eV.", "These further numbers aren't settled. By HSE06's own states, at −1 and −2, (−1/−2) lies 0.04 eV below the conduction-band bottom.", "The remaining notes are on the crystal's structure and ground state.", "Another structure of this formula, one from Alexandria in space group R-3m, lies 79 meV per atom below the crystal.", "In r²SCAN+rVV10, a gap as narrow as this crystal's is often half the real one, or less."], "on_the_method": {"known_error": "This sort of defect wasn't checked systematically, but donors' levels deeper than 0.1 eV were 0.3 eV from measured ones on average, and anion vacancies' 0.5 eV."}}, "run_times": {"this_property": ["Our DFT code, r²SCAN single point, 2 runs (7 atoms): 7 s (54 k-points) and 9 s (256 k-points) on 4 vCPUs (AMD EPYC).", "Our DFT code, r²SCAN single point with band energies, 3 runs (7 atoms, 5×5×5 k-mesh): from 8 s (bands at 10 k-points) to 16 s (bands at 28 k-points) on 4 vCPUs (AMD EPYC), summing to 38 s.", "Our DFT code, HSE06 single point with band energies (7 atoms, 5×5×5 k-mesh, bands at 3 k-points): 62 s on 16 vCPUs (Intel Xeon).", "Our DFT code, r²SCAN single point with band energies (7 atoms, 5×5×5 k-mesh, bands at 4 k-points): 5 s on 4 vCPUs (Intel Xeon).", "Our DFT code, r²SCAN DFPT permittivity and Born charges with their ground state (7 atoms, 54 k-points): 60 s on 4 vCPUs (Intel Xeon).", "Our DFT code, r²SCAN DFPT Γ-point phonons with their ground state (7 atoms, 54 k-points): 5.2 min on 4 vCPUs (Intel Xeon).", "pydefect, finite-size charge corrections, 14 runs: 2 to 3 s each on 4 vCPUs (AMD EPYC), summing to 29 s.", "Its runs, timed or not, include those on the perfect crystal, and the semilocal search for the defect's structures."]}}